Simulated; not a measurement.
{"formula": "TlCuTc2O8", "space_group": "C2/m", "property": "refractive index and optical absorption", "method": {"name": "r²SCAN by independent particles, moved to HSE06's gap, without excitons, local fields, phonons or spin–orbit coupling", "program": "dft", "known_error": "In our tests on 54 crystals with direct gaps over 1.2 eV, it missed the refractive index measured below the gap by 3% on average, while Abbe numbers were about a quarter too high, and absorption near the edge was often only half the measured."}, "notes": ["If p, d or f levels of Tl form a band edge, spin–orbit coupling mixes them, which can brighten a weak or forbidden transition, though not one that parity forbids, and can shrink the spread between polarisations.", "The onsets share the error of HSE06's gap. In our tests on nine compounds of Cu with an early transition metal, HSE06 was usually too wide, by 0.3 eV on average, and in two such oxides of Ag it was within 0.25.", "Coordinates of k are in the reciprocal axes of the conventional cell.", "The remaining notes are on the crystal's structure and ground state.", "r²SCAN binds monovalent Cu in oxides too weakly against divalent Cu and the metal, by about 0.1 eV for each Cu atom in our test against measurement. So it makes Cu₂O unstable against CuO and Cu, though the real one is stable.", "r²SCAN puts Cu's and Ag's filled d levels too high, so such a compound's gap is typically 0.8 to 1.5 eV too narrow, and can close."], "structure": {"cell": {"a": 8.502, "b": 5.908, "c": 7.876, "beta": 98.37}, "sites": [["Tl", "2a", 0, 0, 0], ["Cu", "2c", 0, 0, 0.5], ["Tc", "4i", 0.3876, 0, 0.7085], ["O", "4i", 0.2327, 0, 0.5398], ["O", "4i", 0.3169, 0, 0.9021], ["O", "8j", 0.0001, 0.2578, 0.3071]], "relaxed_in": "r²SCAN", "starting_structure": "a calculated one from the Alexandria database"}, "values": {"refractive_index_at_long_wavelengths": 2.55, "electronic_permittivity": 6.53, "refractive_index_at_589_nm": 3.39, "refractive_index_at_589_nm_by_polarisation": {"at 24° from c": 2.84, "at 16° from a": 3.51, "along b": 3.82}, "birefringence_at_long_wavelengths": 0.325, "birefringence_at_589_nm": 0.984, "abbe_number": null, "onset_of_direct_absorption_at_1_per_μm_eV": 1.43, "onset_above_band_gap_eV": 0.05, "onset_of_direct_absorption_at_10_per_μm_eV": 1.86, "direct_absorption_at_589_nm_per_μm": 33, "efficiency_of_an_ideal_solar_cell_0.5_μm_thick_by_direct_absorption_percent": 31.0}, "ground_state": {"method": "r²SCAN", "program": "dft", "energy_above_hull_meV_per_atom": 7, "magnetic_order": "none"}, "notes_on_the_results": {"notes": ["Every transition is moved up by 0.65 eV, which makes the least direct gap 1.38 eV, as in HSE06. That is also its band gap.", "The transition across r²SCAN's least direct gap, at the zone-boundary point k = (1, 0, 0), is weak: its Kane energy 2|p|²/m is 0.12 eV, as a mean over polarisations. No transition at that point up to 3.0 eV higher has a mean Kane energy of 1 eV.", "Some polarisation reaches 1 per μm at 1.38 eV, and at 1.72 eV all of them do, a spread of 0.34 eV. The first polarisation lies along b and the last at 10° from c, 90° apart.", "Up to 8 eV, the mean ε₂, smoothed by 0.1 eV, has peaks of 9.0 at 2.1 eV, 2.9 at 3.1 eV, 7.1 at 5.2 eV and 5.6 at 7.5 eV.", "Light of 589 nm lies above the direct gap, so the index there is the real part of a complex one, which we haven't tested and which can change fast with the wavelength. The mean index doesn't rise from 656 nm to 486, where it is 3.47 and 1.74, so it has no Abbe number.", "Sunlight (AM1.5G) offers 33.7 mA/cm² above the band gap of 1.38 eV, of which a film 500 nm thick on a mirror, with no reflection at its front, absorbs 31.1. With only the radiative loss of a perfect absorber with that gap, a film's efficiency would be 31.0%."]}, "run_times": {"this_property": ["HSE06 single point with band energies (12 atoms, 108 k-points, bands at 3 k-points): 44 s on 16 vCPUs (Intel Xeon).", "r²SCAN single point with independent-particle optics (12 atoms, 180 k-points, 106 bands, k·p interpolation between the k-points): 1.8 min on 4 vCPUs (Intel Xeon).", "r²SCAN single point with independent-particle optics (12 atoms, 180 k-points, 1 k-point for the optics, 27 empty bands): 54 s on 4 vCPUs (Intel Xeon).", "Together these used 22 vCPU-minutes."]}}